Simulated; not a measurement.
{"formula": "Ba2LaGeSe5", "space_group": "Cmc2_1", "property": "relaxed structure and formation energy", "method": {"name": "r²SCAN+rVV10", "program": "dft"}, "notes": ["A learned potential took the relaxation's first steps, and DFT finished it. No distortion of lower symmetry was looked for, except any that an order of spins or orbitals brings, so the crystal may be unstable against one.", "The hull is built from a list of measured and predicted phases of these elements, in the same method. Most of those were relaxed by a learned potential and then loosely by DFT, which in a few left the potential's cell as it was.", "The states at the Fermi level are averaged over about 0.1 eV.", "A label such as Ba1 counts that element's sites, in the structure's order.", "Our list of phases has no other structure of this formula, so none was compared."], "values": {"formation_energy_eV_per_atom": -1.823, "energy_above_hull_meV_per_atom": 39, "cohesive_energy_eV_per_atom": 4.74, "band_gap_eV": 0.0, "states_at_fermi_level_per_eV_per_atom": 0.04, "unenhanced_sommerfeld_coefficient_mJ_per_K2_per_mol_of_atoms": 0.11, "density_g_per_cm3": 5.3, "volume_Å3_per_atom": 30.68, "magnetic_order": "none", "dimensions_of_bonding": 3, "is_polar": true, "nearest_neighbours_Å": {"Ge–Se": 2.38, "La–Se": 2.87, "Ba–Se": 3.26}, "neighbours": {"Ba1 and Ba2": "8 Se at 3.26 to 3.72 Å", "La": "6 Se at 2.87 to 3.13 Å [LaSe₆ octahedron, angles 79 to 99°]", "Ge": "4 Se (1 at 2.38, 2 at 2.51 and 1 at 2.52 Å) [GeSe₄, with angles of 97, 104, 108 and 130°]", "Se1": "2 Ge at 2.51 Å (130° apart), 1 La at 3.13 Å and 2 Ba at 3.66 and 3.69 Å", "Se2": "2 La at 2.98 Å (99° apart) and 3 Ba at 3.40 Å", "Se3": "1 Ge at 2.52 Å, 2 La at 3.10 Å and 3 Ba (2 at 3.48 and 1 at 3.72 Å)", "Se4": "1 La at 2.87 Å and 4 Ba (2 at 3.26 and 2 at 3.27 Å)", "Se5": "1 Ge at 2.38 Å and 4 Ba (2 at 3.31 and 2 at 3.35 Å)"}, "shortest_distances_of_other_pairs_Å": {"La–Ge": 3.82}, "lowest_mixture_of_other_formulas": [{"formula": "Ba2GeSe4", "space_group": "P2_1/m", "share_of_atoms": 0.583, "formation_energy_eV_per_atom": -1.604, "structure_is_from": "the Materials Project"}, {"formula": "BaLa2Se4", "space_group": "I-42d", "share_of_atoms": 0.389, "formation_energy_eV_per_atom": -2.383, "structure_is_from": "the Materials Project"}, {"formula": "Ge", "share_of_atoms": 0.028}], "energy_above_that_mixture_meV_per_atom": 39}, "structure": {"cell": {"a": 4.541, "b": 18.652, "c": 13.04}, "sites": [["Ba", "4a", 0, 0.1172, 0], ["Ba", "4a", 0, 0.1231, 0.3526], ["La", "4a", 0, 0.2007, 0.659], ["Ge", "4a", 0, 0.4489, 0.2575], ["Se", "4a", 0, 0.0336, 0.68], ["Se", "4a", 0, 0.2993, 0.0114], ["Se", "4a", 0, 0.3208, 0.3182], ["Se", "4a", 0, 0.3542, 0.676], ["Se", "4a", 0, 0.4965, 0.9229]], "relaxed_in": "r²SCAN+rVV10", "before_relaxation": {"source": "a calculated one from the Alexandria database", "space_group": "Cmc2_1", "cell": {"a": 4.561, "b": 19.005, "c": 13.308}, "sites": [["Ba", "4a", 0, 0.1191, 0], ["Ba", "4a", 0, 0.1222, 0.3522], ["La", "4a", 0, 0.2007, 0.658], ["Ge", "4a", 0, 0.4478, 0.2563], ["Se", "4a", 0, 0.035, 0.676], ["Se", "4a", 0, 0.3, 0.0125], ["Se", "4a", 0, 0.3205, 0.3152], ["Se", "4a", 0, 0.3524, 0.6758], ["Se", "4a", 0, 0.498, 0.9209]]}}, "notes_on_the_results": {"notes": ["Through its 8 Se, Ba1 shares faces with 3 Ba, edges with 3 Ba, 3 La and 2 Ge, and corners with 4 Ba, 3 La and 2 Ge. Through its 8 Se, Ba2 shares faces with 3 Ba, edges with 3 Ba, 3 La and 2 Ge, and corners with 4 Ba, 3 La and 1 Ge. Through its 6 Se, La shares edges with 6 Ba, 2 La and 2 Ge, and corners with 6 Ba. Through its 4 Se, Ge shares edges with 4 Ba and 2 La, and corners with 3 Ba and 2 Ge (Ge–Se–Ge 130°).", "The formation energy is relative to bcc Ba, double hcp La, diamond Ge and trigonal Se.", "No lower state came from starting with parallel spins."], "on_the_method": {"known_error": "On compounds with a large volume per atom in our tests, it missed measured formation enthalpies by 0.06 eV per atom and volumes by 1.7% on average. Its competing phases and elements may have used any of our builds. Put on one zero, their energies agreed within 0.13 meV per atom in nine of ten, but about one magnetic run in fifty ended in another state."}}, "run_times": {"relaxation_and_ground_state": ["The learned potential PET-MAD, first guess at the structure, which DFT may not use (18 atoms): 20 s on 4 vCPUs (AMD EPYC).", "r²SCAN+rVV10 single point (18 atoms, 20 k-points, spin-polarised): 68 s on 4 vCPUs (AMD EPYC).", "r²SCAN+rVV10 single point, 4 runs (18 atoms): from 12 s (81 k-points, light settings) to 29 s (180 k-points) on 16 vCPUs (AMD EPYC), summing to 92 s.", "r²SCAN+rVV10 relaxation (18 atoms, 80 k-points, 8 steps): 53 s on 16 vCPUs (AMD EPYC).", "r²SCAN+rVV10 single point with band energies (18 atoms, 120 k-points, bands at 99 k-points): 67 s on 16 vCPUs (AMD EPYC).", "Together these used 62 vCPU-minutes."]}}